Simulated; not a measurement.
{"formula": "Sc3FeIn3Ge2", "space_group": "P-62m", "property": "magnetic ground state among collinear orders", "method": {"name": "r²SCAN", "program": "dft", "known_error": "On metals of V to Ni other than oxides and halides in our tests, it told rightly whether a magnet has a net moment or is an antiferromagnet in 82 of 96, made strong magnets' net moments 14% too large on average, and gave moments to 13 of 22 that have no magnetic order. Its competing phases and elements may have used any of our builds. Put on one zero, their energies agreed within 0.13 meV per atom in nine of ten, but about one magnetic run in fifty ended in another state."}, "notes": ["The moments are spins alone, and a site's is that within a sphere whose radius is about 0.4 of its atom's shortest bond.", "r²SCAN puts the magnetic metals Cr, Fe and Co too low in energy beside many of their compounds, so one that has been made can seem unstable, most of all where that element is among its competing phases.", "Plain r²SCAN's moments in the antiferromagnetic metals that we tested were about right where the measured ones are large, but 1 to 2 μB too high where those are about 2 μB or less. Plain r²SCAN also gives moments, small or large, to many metals that have no magnetic order."], "caution": "Some of these results are doubtful; see the notes after them.", "structure": {"cell": {"a": 7.116, "c": 4.03}, "sites": [["Sc", "3f", 0.4012, 0, 0], ["Fe", "1a", 0, 0, 0], ["In", "3g", 0.7529, 0, 0.5], ["Ge", "2d", "1/3", "2/3", 0.5]], "relaxed_in": "r²SCAN", "starting_structure": "a calculated one from the Alexandria database"}, "values": {"magnetic_order": "antiferromagnetic", "kind_of_order_is_decided_in_this_method": true, "net_moment_μB_per_formula_unit": 0.0, "site_moments_μB": {"Sc": [0.17, -0.17, 0.15, -0.15], "Fe": [2.2, -2.2]}, "list_of_orders": [{"order": "the ground state's order (spins opposed in all of the Fe–Fe pairs at 4.02 Å and 2/3 at 7.12 Å)", "energy_meV_per_magnetic_atom": -93}, {"order": "spins opposed in all of the Fe–Fe pairs at 4.02 Å and none at 7.12 Å", "energy_meV_per_magnetic_atom": -90}, {"order": "parallel spins", "energy_meV_per_magnetic_atom": 0}, {"order": "spins opposed in none of the Fe–Fe pairs at 4.02 Å and 2/3 at 7.12 Å", "energy_meV_per_magnetic_atom": 22}]}, "ground_state": {"method": "r²SCAN", "program": "dft", "energy_above_hull_meV_per_atom": 117}, "notes_on_the_results": {"notes": ["By their coarse meshes of k-points, the list's energies can be several meV off.", "Spins are opposed in all of the Fe–Fe pairs at 4.03 Å. The spins form alternating (101) layers, 3.4 Å apart.", "This is the lowest state found from nine collinear starts. The list's distances and energies, per Fe, are from rougher runs with fewer k-points, on the structure relaxed from parallel spins. With the two compared states relaxed and with the full k-points, this state lies 97 meV per Fe below parallel spins. The list leaves out the state without moments, which lies at +177."]}}